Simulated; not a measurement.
{"formula": "FeRh2Pt", "space_group": "P4/mmm", "property": "optical response and colour of a metal", "method": {"name": "r²SCAN", "program": "dft", "known_error": "In our tests on 21 metals, its reflectance near 633 nm missed the measured one by 4 percentage points in the median, but by 19 to 28 in copper, TiN and AuAl₂, and in an earlier test by 38 in VN."}, "notes": ["The spectrum is that of independent particles, without local fields or spin–orbit coupling. The free electrons' damping isn't calculated, but taken as 0.1 eV. The transitions between bands are smeared by 0.1 eV, and their lifetimes, which would smooth peaks and dips, are left out.", "A reflectance is a flat surface's at normal incidence, and the colour is that of its mirror reflection in daylight. They and ε are means over polarisations. The film is free-standing and has that mean ε, and the sunlight is AM1.5G. The sphere is far smaller than the wavelength, and a value for a range is a mean over photon energy.", "These are the figures of the magnetic order that is given, and can change much with that order. The plasma energy and colour can be far off if the moments are false.", "The lowest plasmon is taken as the first energy at which ε₁ rises through zero with an ε₂ under 2, or under 5 if that zero is sharp.", "The remaining notes are on the crystal's structure and ground state.", "r²SCAN can give a metal moments that are too large, or that the real one lacks, and can choose the wrong order."], "values": {"unscreened_plasma_energy_of_free_electrons_eV": 5.98, "polarisation_of_plasmon_and_onset": "none, as they are those of the mean ε", "lowest_plasmon_eV": null, "interband_onset_eV": null, "reflectance_percent": {"450 nm": 72, "550 nm": 74, "633 nm": 71, "650 nm": 71}, "permittivity_at_633_nm": {"ε1": -15, "ε2": 44}, "interband_ε2": {"0.5 eV": 61, "0.75 eV": 69, "1 eV": 71, "1.25 eV": 61, "1.5 eV": 50, "2 eV": 43, "3 eV": 16, "5 eV": 5.2}, "plasmonic_quality_−ε1/ε2_at_633_nm": 0.35, "colour_CIELAB": {"L*": 89, "a*": -2, "b*": 2, "C*": 2}, "sunlight_absorbed_by_an_opaque_piece_percent": 27, "daylight_through_a_10_nm_film_percent": 10, "width_of_hyperbolic_range_eV": 0.0, "absorption_of_a_small_sphere_in_water_um2_per_um3": {"400 to 700 nm": 8.3, "700 to 1350 nm": 2.5}, "mean_interband_ε2_from_800_to_2500_nm": 63}, "structure": {"cell": {"a": 3.827, "c": 3.786}, "sites": [["Fe", "1a", 0, 0, 0], ["Rh", "2e", 0, 0.5, 0.5], ["Pt", "1c", 0.5, 0.5, 0]], "relaxed_in": "r²SCAN", "starting_structure": "a calculated one from the Alexandria database"}, "ground_state": {"method": "r²SCAN", "program": "dft", "energy_above_hull_meV_per_atom": 0, "magnetic_order": "ferromagnetic"}, "notes_on_the_results": {"notes": ["The mean ε₁ first rises through zero at 8.56 eV, but with an ε₂ of 2.5 that is too damped to count as a plasmon. With such a loss a zero counts only if its width is under a fifth of its energy, and this one's width is 5.10 eV. The mean ε has no plasmon up to 24 eV.", "Up to 8 eV, the mean ε₂ of the transitions between bands has a local peak of 74 at 0.9 eV. It is already over 1 at 0.3 eV, the lowest energy that is looked at, so no onset is given.", "At 633 nm, depending on the polarisation, it reflects 71% across c and 73% along c, a contrast of 2 points.", "The absorption of a small sphere of it in water has no strong, clear peak between 0.5 and 5 eV, but rises to 97 μm² per μm³ by 5 eV. The sphere's plasmon needs ε₁ near −3.5 and a small ε₂.", "From 0.75 eV to 0.96 eV, ε₁ is negative for one polarisation and positive for another. But to count as hyperbolic it has to be larger in size than ε₂ in both, and no such range is 0.05 eV wide. Within that stretch it comes nearest at 0.84 eV, where ε is −18 + 81i across c and 10 + 77i along c."]}, "run_times": {"this_property": ["r²SCAN single point with independent-particle optics (4 atoms, 3,718 k-points, 38 empty bands, k·p interpolation between the k-points, spin-polarised): 11 min on 4 vCPUs (AMD EPYC)."]}}